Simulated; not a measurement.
{"formula": "Y2ScZrO", "space_group": "P4/mmm", "property": "plasma frequency and Fermi velocity", "method": {"name": "r²SCAN", "program": "The DFT code and BoltzTraP2 26.3.1", "known_error": "In our tests on 28 metals, its plasma frequencies missed the measured ones by 13% in the median and were mostly too high, most of all in the magnets Fe and FeSn, at 1.7 and 2.6 times the measured."}, "notes": ["BoltzTraP2 interpolated the bands from 640 irreducible k-points. The sums over the Fermi surface are at 300 K, without spin–orbit coupling. The plasma frequency is Drude's, unscreened. All electrons are taken to have one mean free path λ, which isn't calculated. Correlations that make electrons heavier are left out.", "These are the figures of the magnetic order that is given, and can change much with that order."], "caution": "The crystal's structure or ground state is in some doubt; see the notes after the results.", "structure": {"cell": {"a": 4.917, "c": 4.466}, "sites": [["Y", "2e", 0, 0.5, 0.5], ["Sc", "1a", 0, 0, 0], ["Zr", "1c", 0.5, 0.5, 0], ["O", "1d", 0.5, 0.5, 0.5]], "relaxed_in": "r²SCAN", "starting_structure": "a calculated one from the Alexandria database"}, "values": {"plasma_frequency_eV": 2.35, "rms_fermi_velocity_1e5_m_per_s": 2.67, "resistivity_times_mean_free_path_1e-16_ohm_m2": 25.0, "lowest_plasma_frequency_eV": 1.97, "highest_plasma_frequency_eV": 2.52, "resistivity_times_mean_free_path_along_best_axis_1e-16_ohm_m2": 22.6, "resistivity_times_mean_free_path_along_worst_axis_1e-16_ohm_m2": 31.7}, "ground_state": {"method": "r²SCAN", "program": "dft", "energy_above_hull_meV_per_atom": 143, "magnetic_order": "antiferromagnetic", "kind_of_order_is_decided_in_this_method": false}, "notes_on_the_results": {"notes": ["The plasma frequency is 2.52 eV in the ab plane and 1.97 along c, with a root mean square of 2.35. On their own k-mesh, these sums have 0.64 states per eV and atom at the Fermi level.", "The resistivity times λ is 22.6 × 10⁻¹⁶ Ω m² in the ab plane and 31.7 along c, with a harmonic mean of 25.0.", "The remaining notes are on the crystal's structure and ground state.", "The magnetic order is undecided, since the lowest states are too close to rank with confidence. Only some starts reach its moments, and DFT often gives such a metal moments that the real one lacks, so this one's may not be real."]}, "run_times": {"this_property": ["r²SCAN single point with band energies, 7 runs (10 atoms, 400 k-points, spin-polarised): from 17 s (bands at 48 k-points) to 76 s (bands at 320 k-points) on 16 vCPUs (Intel Xeon), summing to 5.1 min.", "BoltzTraP2, band interpolation and Boltzmann transport, 4 runs (10 atoms, 20 bands): from 5 s (48 irreducible k-points) to 8 s (640 irreducible k-points) on 4 vCPUs (AMD EPYC), summing to 25 s.", "Together these used 83 vCPU-minutes."]}}